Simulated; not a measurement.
{"formula": "La2MgPt3Al4", "space_group": "P-4m2", "property": "Bader charges", "method": {"name": "r²SCAN, with Bader's analysis of the density", "program": "our DFT code", "known_error": "In our tests on over 100 crystals, our DFT code's and VASP's mean charges of an element differed by 0.01 e in the median, and by about 0.3 e at most, in perchlorates, where our DFT code's match a calculation with all the electrons."}, "notes": ["Sites are numbered by element in the order of the structure's list, and are given only where an element's atoms differ by 0.05 e or more.", "A Bader charge is not an oxidation state: in a salt it's usually smaller, and in an alloy it also counts how the atoms share the space.", "Our own script averages the atoms' charges, and gives any maximum of the density on a bond between two like atoms of a non-metal or metalloid to those atoms.", "Electrons between the atoms, as in an electride, count as an atom's unless the density has a maximum there.", "The values leave out spin–orbit coupling."], "structure": {"cell": {"a": 4.318, "c": 10.861}, "sites": [["La", "2g", 0, 0.5, 0.2601], ["Mg", "1a", 0, 0, 0], ["Pt", "1b", 0.5, 0.5, 0], ["Pt", "2g", 0, 0.5, 0.6258], ["Al", "1c", 0.5, 0.5, 0.5], ["Al", "1d", 0, 0, 0.5], ["Al", "2g", 0, 0.5, 0.8563]], "relaxed_in": "r²SCAN", "starting_structure": "a calculated one from the Alexandria database"}, "values": {"mean_charges_e": {"La": 1.55, "Mg": 1.47, "Pt": -3.12, "Al": 1.19}, "charges_of_unlike_sites_e": {"Pt1": -2.85, "Pt2": -3.25, "Al1": 1.75, "Al2": 1.79, "Al3": 0.62}, "mean_basin_volumes_Å3": {"La": 22.0, "Mg": 6.7, "Pt": 35.0, "Al": 11.7}}, "ground_state": {"method": "r²SCAN", "program": "our DFT code", "energy_above_hull_meV_per_atom": 54, "magnetic_order": "none"}, "run_times": {"this_property": ["Our DFT code, r²SCAN single point with Bader charges (10 atoms, 432 k-points): 34 s on 4 vCPUs (AMD EPYC)."]}}